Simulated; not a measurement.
{"formula": "Mg2(BO3)F", "space_group": "Pnma", "property": "band gap's change with temperature", "method": {"name": "the non-adiabatic theory of Allen, Heine and Cardona, with r²SCAN's electrons and harmonic phonons from displaced atoms in a supercell, and a learned potential's thermal expansion", "program": "VASP 6.6.1, with our DFT code for the Born charges, the electronic permittivity and the expansion's effect on the gap; UPET 0.3.1 for the learned potentials; phonopy 4.13.0 to test the phonons; and our own scripts for the force constants, the longest polar waves, Fröhlich's estimate and the expansion", "known_error": "In our tests on tetrahedral group IV, III–V and II–VI semiconductors, 12 slopes near 300 K were typically 12% off measurement, mostly too gentle, and 15 zero-point shifts 40% off (most against the values in Miglio et al., arXiv:2011.12765), mostly too large in size, but other crystals may err far more: in LiH the method missed nearly all of the gap's measured fall from 0 to 300 K."}, "notes": ["Each shift, and each change of the cell, is from the static crystal, whose atoms are at rest. A band edge's shift is positive upward in energy. The edges' wave vectors are the ground state's, and a real or warm crystal may order its valleys otherwise. Excitons, spin–orbit coupling and the phonons' anharmonicity are left out.", "The thermal expansion is by the quasi-harmonic approximation to first order, in the learned potential PET-OMAD, on a structure that the potential relaxed and DFT didn't. Its strains are put on the cell that is given, and DFT gives their effect on the gap.", "Such potentials' expansions are typically 10 to 20% off measurement, and sometimes far more, and they often err on which axis expands more.", "The phonons were calculated in one supercell, of 84 atoms and with one wave vector for its electrons, and interpolated to a mesh of 8×28×8, with a correction for longer polar waves.", "A broadening of the levels by 20 meV leaves the polar phonons' part of the slope unsure by about 20%, and usually too steep.", "Fröhlich's binding, αħω, is what the field of the polar phonons alone would give a carrier at its band edge, and is only for comparison. Its mass is the square of the mean of √m over directions and over the edge's bands, a polar phonon's energy from the edge.", "A band edge's k is in the reciprocal vectors of the cell that is given.", "The gap at 300 K is the ground state's gap plus the shift, so it has that gap's error.", "The remaining notes are on the crystal's structure and ground state.", "The gap in r²SCAN is typically 20 to 30% too narrow, by our tests."], "caution": "Some of these results are doubtful; see the notes after them.", "structure": {"cell": {"a": 9.328, "b": 3.091, "c": 9.41}, "sites": [["Mg", "4c", 0.1017, 0.25, 0.1813], ["Mg", "4c", 0.1345, 0.25, 0.57], ["B", "4c", 0.173, 0.25, 0.87], ["O", "4c", 0.0285, 0.25, 0.8571], ["O", "4c", 0.2387, 0.25, 0.0025], ["O", "4c", 0.2569, 0.25, 0.7483], ["F", "4c", 0.0081, 0.25, 0.39]], "relaxed_in": "r²SCAN", "starting_structure": "a measured one from the Crystallography Open Database"}, "values": {"slope_at_300_K_meV_per_K": -1.1, "zero_point_shift_meV": -1116, "shift_at_300_K_meV": -1284, "change_from_0_to_300_K_meV": -168, "band_gap_at_300_K_in_r²SCAN_eV": 4.12, "by_vibrations_at_a_fixed_lattice": {"slope_at_300_K_meV_per_K": -0.94, "zero_point_shift_meV": -1049, "shift_at_300_K_meV": -1193}, "by_thermal_expansion": {"slope_at_300_K_meV_per_K": -0.16, "zero_point_shift_meV": -67, "shift_at_300_K_meV": -90}, "valence_edge_at_a_fixed_lattice": {"at": "a point near k = (0, 0.36, 0)", "slope_at_300_K_meV_per_K": 0.6, "zero_point_shift_meV": 760, "shift_at_300_K_meV": 856}, "conduction_edge_at_a_fixed_lattice": {"at": "Γ", "slope_at_300_K_meV_per_K": -0.35, "zero_point_shift_meV": -289, "shift_at_300_K_meV": -337}, "frohlich_coupling": {"hole": 12, "electron": 2.3}, "frohlich_binding_meV": {"hole": 946, "electron": 185}, "frohlich_mass_m_e": {"hole": 12, "electron": 0.47}, "mean_electronic_permittivity": 2.5, "mean_static_permittivity": 7.1, "mean_polar_phonon_meV": 79, "mean_phonon_meV": 61, "rms_displacement_along_one_axis_pm": {"B": {"0 K": 5.0, "300 K": 6.8}, "O": {"0 K": 5.4, "300 K": 7.8}, "F": {"0 K": 5.6, "300 K": 8.0}, "Mg": {"0 K": 5.0, "300 K": 7.5}}, "volume_change_in_a_learned_potential_percent": {"0 K": 1.05, "300 K": 1.39}, "axes_change_at_300_K_in_a_learned_potential_percent": {"a": 0.43, "b": 0.49, "c": 0.46}}, "ground_state": {"method": "r²SCAN", "program": "our DFT code", "energy_above_hull_meV_per_atom": 4, "band_gap_eV": 5.41, "magnetic_order": "none"}, "notes_on_the_results": {"notes": ["A second learned potential, PET-MAD, gives its own expansion, likewise of a structure that it relaxed, which moves the gap by −77 meV at 0 K and −106 meV at 300 K, with a slope of −0.193 meV/K.", "Halving that mesh moves the shifts at 0 and 300 K by 15 and 10 meV, and the slope by 0.03 meV/K.", "A hole couples so strongly that it may well trap itself, which this theory leaves out.", "In VASP's runs for the vibrations, the gap between the wave vectors of the ground state's edges is 5.39 eV before any shift."]}, "run_times": {"this_property": ["Our DFT code, r²SCAN single point (28 atoms, 32 k-points): 9 s on 4 vCPUs (AMD EPYC).", "Our DFT code, r²SCAN single point, 7 runs (28 atoms, 144 k-points): 6 to 9 s each on 16 vCPUs (AMD EPYC), summing to 56 s.", "Our DFT code, r²SCAN DFPT permittivity and Born charges with their ground state (28 atoms, 32 k-points, further k-points of its own for the field's response): 15 s on 16 vCPUs (AMD EPYC).", "The learned potential PET-OMAD, relaxation, and quasi-harmonic phonons in supercells (28-atom unit cell): 16 min on 4 vCPUs (AMD EPYC).", "Our DFT code, r²SCAN single point with band energies, 7 runs (28 atoms, 32 k-points): from 9 s (bands at 78 k-points) to 13 s (bands at 56 k-points) on 16 vCPUs (AMD EPYC), summing to 76 s.", "The learned potential PET-MAD, relaxation, and quasi-harmonic phonons in supercells (28-atom unit cell): 6.3 min on 16 vCPUs (Intel Xeon).", "Our DFT code, r²SCAN single point with band energies, 3 runs (28 atoms, 32 k-points): from 6 s (bands at 1 k-point) to 8 s (bands at 16 k-points) on 4 vCPUs (AMD EPYC), summing to 22 s."]}}